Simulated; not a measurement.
{"formula": "Na3Pa3UN8", "space_group": "R-3m", "property": "refractive index and optical absorption", "method": {"name": "r²SCAN by independent particles, moved to HSE06's gap, without excitons, local fields, phonons or spin–orbit coupling", "program": "dft", "known_error": "In our tests on 54 crystals with direct gaps over 1.2 eV, it missed the refractive index measured below the gap by 3% on average, while Abbe numbers were about a quarter too high, and absorption near the edge was often only half the measured."}, "notes": ["The onsets share the error of HSE06's gap. In our three tests on gaps that end in an empty f level, HSE06 without spin–orbit coupling lay 0 to 1.1 eV above the measured optical gap.", "Coordinates of k are in the reciprocal axes of the conventional cell.", "The remaining notes are on the crystal's structure and ground state.", "Few compounds of Pa have been made, so a missing competing phase is likelier than usual.", "One of its competing phases is an azide, and r²SCAN makes azides too stable beside N₂. So an azide can seem stable though the real one would release energy by giving off N₂.", "In our tests against measurement, r²SCAN bound U₂N₃ too strongly, by 0.12 to 0.15 eV per atom, though it had UN's formation energy right.", "The gap in r²SCAN is typically 20 to 30% too narrow, by our tests.", "With spin–orbit coupling a gap in r²SCAN is usually too narrow, so it needn't be nearer the real one than the gap without."], "caution": "Some of these results are doubtful; see the notes after them.", "values": {"refractive_index_at_long_wavelengths": 2.4, "electronic_permittivity": 5.75, "refractive_index_at_589_nm": 2.51, "refractive_index_at_589_nm_by_polarisation": {"across c": 2.68, "along c": 2.13}, "birefringence_at_long_wavelengths": 0.485, "birefringence_at_589_nm": 0.551, "abbe_number": 16, "onset_of_direct_absorption_at_1_per_μm_eV": 3.59, "onset_above_band_gap_eV": 0.34, "onset_of_direct_absorption_at_10_per_μm_eV": 4.0, "direct_absorption_at_589_nm_per_μm": 0, "efficiency_of_an_ideal_solar_cell_0.5_μm_thick_by_direct_absorption_percent": 1.0}, "structure": {"cell": {"a": 7.101, "c": 16.847}, "sites": [["Na", "9d", 0.5, 0, 0.5], ["Pa", "9e", 0.5, 0, 0], ["U", "3a", 0, 0, 0], ["N", "6c", 0, 0, 0.2718], ["N", "18h", 0.1598, 0.8402, 0.0577]], "relaxed_in": "r²SCAN", "starting_structure": "a calculated one from the Alexandria database"}, "ground_state": {"method": "r²SCAN", "program": "dft", "energy_above_hull_meV_per_atom": 60, "magnetic_order": "none"}, "notes_on_the_results": {"notes": ["Every transition is moved up by 1.36 eV, which makes the least direct gap 3.25 eV, as in HSE06. That is also its band gap.", "The transition across r²SCAN's least direct gap, at the zone-boundary point k = (0, 0, 1.5), is forbidden or nearly so: its Kane energy 2|p|²/m is under 0.01 eV. The first transition at that point whose mean Kane energy is 1 eV or more lies 1.69 eV higher.", "Direct absorption that is under 1 per μm, but can still matter in a thick piece, begins at the least direct gap of 3.25 eV.", "Some polarisation reaches 1 per μm at 3.53 eV, and at 3.63 eV all of them do, a spread of 0.10 eV. By axis, it is first reached at 3.63 eV across c and 3.53 eV along c.", "Up to 10 eV, the mean ε₂, smoothed by 0.1 eV, has peaks of 7.6 at 5.0 eV and 7.3 at 6.0 eV.", "With an empty 5f shell, the real absorption can begin far under HSE06's gap. UO₃'s begins about 1 eV under it (Wei et al., Chem. Sci. 16, 6744, 2025), and uranyl salts absorb from 2.5 eV (Skrodzki et al., Sci. Rep. 8, 11629, 2018), though our HSE06 gives UO₂F₂ a gap of 5.0 eV. If p, d or f levels of Pa and uranium form a band edge, spin–orbit coupling mixes them, which can brighten a weak or forbidden transition, though not one that parity forbids, and can shrink the spread between polarisations. r²SCAN misplaces the f levels of Pa and uranium, so the transitions from or to them are unreliable.", "Spin–orbit coupling, which is left out, narrows the least direct gap by 0.54 eV, and may move the onsets by as much. The Abbe number would be lower, with the edge so near to blue light. A solar cell's efficiency could be far from this one."]}, "run_times": {"this_property": ["HSE06 single point with band energies (15 atoms, 50 k-points, bands at 3 k-points): 83 s on 16 vCPUs (Intel Xeon).", "r²SCAN single point with independent-particle optics (15 atoms, 4×4×4 k-mesh, 159 bands, k·p interpolation between the k-points): 61 s on 4 vCPUs (Intel Xeon).", "r²SCAN single point with independent-particle optics (15 atoms, 4×4×4 k-mesh, 1 k-point for the optics, 71 empty bands): 18 s on 4 vCPUs (Intel Xeon).", "Together these used 27 vCPU-minutes."]}}